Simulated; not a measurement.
{"formula": "Cu2ZnGeS4", "space_group": "I-42m", "property": "refractive index and optical absorption", "method": {"name": "r²SCAN by independent particles, moved to HSE06's gap, without excitons, local fields, phonons or spin–orbit coupling", "program": "dft", "known_error": "In our tests on 54 crystals with direct gaps over 1.2 eV, it missed the refractive index measured below the gap by 3% on average, while Abbe numbers were about a quarter too high, and absorption near the edge was often only half the measured."}, "notes": ["The onsets share the error of HSE06's gap. In our tests on 80 compounds of Cu or Ag, HSE06 missed the measured gap by 0.35 eV on average, and was usually too narrow.", "The remaining notes are on the crystal's structure and ground state.", "r²SCAN puts Cu's and Ag's filled d levels too high, so such a compound's gap is typically 0.6 to 1.1 eV too narrow, and can close."], "caution": "Some of these results are doubtful; see the notes after them.", "structure": {"cell": {"a": 5.28, "c": 10.626}, "sites": [["Cu", "4d", 0, 0.5, 0.25], ["Zn", "2a", 0, 0, 0], ["Ge", "2b", 0, 0, 0.5], ["S", "8i", 0.2422, 0.2422, 0.373]], "relaxed_in": "r²SCAN", "starting_structure": "a calculated one from the Materials Project"}, "values": {"refractive_index_at_long_wavelengths": 2.67, "electronic_permittivity": 7.14, "refractive_index_at_589_nm": 2.99, "refractive_index_at_589_nm_by_polarisation": {"across c": 2.88, "along c": 3.21}, "birefringence_at_long_wavelengths": 0.129, "birefringence_at_589_nm": 0.339, "abbe_number": null, "onset_of_direct_absorption_at_1_per_μm_eV": 1.68, "onset_above_band_gap_eV": 0.04, "onset_of_direct_absorption_at_10_per_μm_eV": 2.53, "direct_absorption_at_589_nm_per_μm": 4.3, "efficiency_of_an_ideal_solar_cell_0.5_μm_thick_by_direct_absorption_percent": 27.7}, "measured": ["Measured on Cu2ZnGeS4 (phase not stated): electronic permittivity 6.3 (Sellmeier extrapolation to infinite wavelength, spectroscopic ellipsometry).", "Measured on Cu2ZnGeS4 (phase not stated): refractive index 2.65 (at 886 nm, at photon energy 1.4 eV).", "Measured on Cu2ZnGeS4 (I-4): refractive index 2.65 (at 886 nm, variable-angle spectroscopic ellipsometry)."], "ground_state": {"method": "r²SCAN", "program": "dft", "energy_above_hull_meV_per_atom": 0, "magnetic_order": "none"}, "notes_on_the_results": {"notes": ["Every transition is moved up by 0.87 eV, which makes the least direct gap 1.64 eV, as in HSE06. That is also its band gap.", "The transition across r²SCAN's least direct gap, at Γ, is allowed: its Kane energy 2|p|²/m is 1.9 eV, as a mean over polarisations (2.9 across c and 0.00 along c). That is summed over the 2 transitions within about 0.03 eV of the lowest.", "Some polarisation reaches 1 per μm at 1.66 eV, and at 1.95 eV all of them do, a spread of 0.29 eV. By axis, it is first reached at 1.66 eV across c and 1.95 eV along c.", "Up to 9 eV, the mean ε₂, smoothed, has peaks of 3.8 at 3.0 eV, 8.7 at 5.4 eV and 9.3 at 7.7 eV.", "Light of 589 nm lies above the direct gap, so the index there is the real part of a complex one, which we haven't tested and which can change fast with the wavelength. The mean index rises by 0.1945 from 656 to 486 nm, for an Abbe number of 10.2, which doesn't count, since the crystal absorbs at or near those wavelengths.", "Sunlight (AM1.5G) offers 24.2 mA/cm² above the band gap of 1.64 eV, of which a film 500 nm thick on a mirror, with no reflection at its front, absorbs 22.4. With only the radiative loss of a perfect absorber with that gap, a film's efficiency would be 27.7%. That is as uncertain as the absorption near the edge.", "The shift exceeds the gap that it corrects, so the strength of the absorption near the edge is uncertain."]}, "run_times": {"this_property": ["HSE06 single point with band energies (8 atoms, 5×5×5 k-mesh, bands at 1 k-point): 34 s on 16 vCPUs (AMD EPYC).", "r²SCAN single point with independent-particle optics, 2 runs (8 atoms, 245 k-points): 9 s (1 k-point for the optics, 12 empty bands) and 61 s (30 empty bands) on 4 vCPUs (AMD EPYC).", "Together these used 14 vCPU-minutes."]}}